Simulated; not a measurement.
{"formula": "Ni3PdPt3", "space_group": "R-3", "property": "relaxed structure and formation energy", "method": {"name": "r²SCAN", "program": "dft", "known_error": "On magnetic metals in our tests, it missed measured formation enthalpies by 0.08 eV per atom and volumes by 2% on average. Its competing phases and elements may have used any of our builds. Put on one zero, their energies agreed within 0.13 meV per atom in nine of ten, but about one magnetic run in fifty ended in another state."}, "notes": ["A learned potential took the relaxation's first steps, and DFT finished it. No distortion of lower symmetry was looked for, except any that an order of spins or orbitals brings, so the crystal may be unstable against one.", "The values with spin–orbit coupling rest on a further run, with no atom moved and the spins started along c. All the others leave it out.", "The hull is built from a list of measured and predicted phases of these elements, in the same method. Most of those were relaxed by a learned potential and then loosely by DFT, which in a few left the potential's cell as it was.", "In our tests the cohesive energies of 22 transition metals missed by 0.4 eV per atom on average, and a compound carries its elements' errors in proportion.", "The states at the Fermi level are averaged over about 0.1 eV.", "The formation energy is relative to ferromagnetic fcc Ni, fcc Pd (ferromagnetic in r²SCAN, unlike the real metal; the moments lower that metal by about 10 meV per Pd atom) and fcc Pt.", "Our list of phases has no other structure of this formula, so none was compared.", "r²SCAN can give a metal moments that are too large, or that the real one lacks, and can choose the wrong order."], "structure": {"cell": {"a": 7.084, "c": 13.008}, "sites": [["Ni", "18f", 0.0427, 0.2301, 0.4199], ["Pd", "6c", 0, 0, 0.2568], ["Pt", "18f", 0.035, 0.2449, 0.9167]], "relaxed_in": "r²SCAN", "before_relaxation": {"source": "a calculated one from the Alexandria database", "space_group": "R-3", "cell": {"a": 7.13, "c": 13.146}, "sites": [["Ni", "18f", 0.0454, 0.231, 0.42], ["Pd", "6c", 0, 0, 0.2581], ["Pt", "18f", 0.0361, 0.2431, 0.9162]]}}, "values": {"formation_energy_eV_per_atom": -0.061, "energy_above_hull_meV_per_atom": 54, "cohesive_energy_eV_per_atom": 5.07, "band_gap_eV": 0.0, "states_at_fermi_level_per_eV_per_atom": 0.98, "unenhanced_sommerfeld_coefficient_mJ_per_K2_per_mol_of_atoms": 2.3, "density_g_per_cm3": 15.29, "volume_Å3_per_atom": 13.46, "magnetic_order": "ferromagnetic", "kind_of_order_is_decided_in_this_method": true, "net_moment_μB_per_formula_unit": 4.11, "formation_energy_with_spin_orbit_eV_per_atom": -0.054, "band_gap_with_spin_orbit_eV": 0.0, "states_at_fermi_level_with_spin_orbit_per_eV_per_atom": 1.03, "dimensions_of_bonding": 3, "is_polar": false, "nearest_neighbours_Å": {"Ni–Pt": 2.56, "Ni–Pd": 2.6}, "neighbours": {"Ni": "5 Pt at 2.56 to 2.80 Å, 5 Ni (2 at 2.57, 2 at 2.60 and 1 at 2.78 Å) and 2 Pd at 2.60 and 2.73 Å [cuboctahedron]", "Pd": "6 Ni (3 at 2.60 and 3 at 2.73 Å) and 6 Pt (3 at 2.66 and 3 at 2.78 Å) [cuboctahedron]", "Pt": "5 Ni at 2.56 to 2.80 Å, 2 Pd at 2.66 and 2.78 Å and 5 Pt (2 at 2.71, 1 at 2.72 and 2 at 2.81 Å) [cuboctahedron]"}, "lowest_mixture_of_other_formulas": [{"formula": "NiPt", "space_group": "P4/mmm", "share_of_atoms": 0.714, "formation_energy_eV_per_atom": -0.132, "structure_is_from": "the Materials Project"}, {"formula": "NiPd2Pt", "space_group": "P4mm", "share_of_atoms": 0.286, "formation_energy_eV_per_atom": -0.073, "structure_is_by_analogy": true}], "energy_above_that_mixture_meV_per_atom": 54}, "run_times": {"relaxation_and_ground_state": ["The learned potential PET-OMat, first guess at the structure, which DFT may not use (14 atoms): 13 s on 4 vCPUs (AMD EPYC).", "r²SCAN single point (14 atoms, 50 k-points, spin-polarised): 16 s on 4 vCPUs (Intel Xeon).", "r²SCAN single point, 14 runs: from 7 s (14 atoms, 7×7×7 k-mesh, light settings) to 4.5 min (28 atoms, 200 k-points, spin-polarised, light settings) on 16 vCPUs, summing to 24 min.", "r²SCAN relaxation, 3 runs (spin-polarised): from 39 s (14 atoms, 243 k-points, 5 steps) to 5.8 min (28 atoms, 128 k-points, 7 steps) on 16 vCPUs (Intel Xeon), summing to 7.5 min.", "r²SCAN single point (14 atoms, 7×7×7 k-mesh, spin-polarised, light settings): 49 s on 16 vCPUs (Intel Xeon).", "r²SCAN single point with band energies (14 atoms, 484 k-points, bands at 246 k-points, spin-polarised): 80 s on 16 vCPUs (Intel Xeon).", "r²SCAN single point with density of states (14 atoms, 5×5×5 k-mesh, 10×10×10 k-mesh for the density of states, spin-polarised): 39 s on 16 vCPUs (Intel Xeon).", "r²SCAN+SOC single point with density of states (14 atoms, 5×5×5 k-mesh, 10×10×10 k-mesh for the density of states): 94 s on 16 vCPUs (Intel Xeon).", "Together these used 9.6 vCPU-hours."]}}